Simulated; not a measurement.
{"formula": "Y3AgZn3", "space_group": "C2/m", "property": "magnetic ground state among collinear orders", "method": {"name": "r²SCAN", "program": "dft", "known_error": "On metals with no moment on V to Ni or in an f shell in our tests, it told rightly whether a magnet has a net moment or is an antiferromagnet in 4 of 7, gave moments to 7 of 18 that have no magnetic order, and made weak magnets' moments several times too large. Its competing phases and elements may have used any of our builds. Put on one zero, their energies agreed within 0.13 meV per atom in nine of ten, but about one magnetic run in fifty ended in another state."}, "notes": ["The moments are spins alone, and a site's is that within a sphere whose radius is about 0.4 of its atom's shortest bond.", "A label such as Y1 counts that element's sites, in the structure's order.", "The polarisation is averaged over about 0.1 eV.", "r²SCAN can give a metal moments that are too large, or that the real one lacks, and can choose the wrong order."], "caution": "Some of these results are doubtful; see the notes after them.", "structure": {"cell": {"a": 11.428, "b": 4.043, "c": 14.534, "beta": 109.88}, "sites": [["Y", "4i", 0.0245, 0, 0.3783], ["Y", "4i", 0.1148, 0, 0.9228], ["Y", "4i", 0.2423, 0, 0.2302], ["Ag", "4i", 0.2634, 0, 0.596], ["Zn", "4i", 0.3809, 0, 0.4564], ["Zn", "4i", 0.3986, 0, 0.9231], ["Zn", "4i", 0.4679, 0, 0.7694]], "relaxed_in": "r²SCAN", "starting_structure": "a calculated one from the Alexandria database"}, "values": {"magnetic_order": "ferromagnetic", "kind_of_order_is_decided_in_this_method": false, "net_moment_μB_per_formula_unit": 1.05, "magnetisation_T": 0.077, "site_moments_μB": {"Y1": 0.05, "Y2": 0.18, "Y3": 0.12}, "spin_polarisation_at_fermi_level_percent": 9, "list_of_orders": [{"order": "parallel spins", "energy_meV_per_magnetic_atom": 0}, {"order": "spins opposed in none of the Y2–Y2 pairs at 3.99 Å and all at 11.66 Å", "energy_meV_per_magnetic_atom": 1.3}, {"order": "spins opposed in all of the Y2–Y2 pairs at 3.99 Å and none at 11.66 Å", "energy_meV_per_magnetic_atom": 7.8}, {"order": "spins opposed in all of the Y2–Y2 pairs at 3.99 Å and all at 11.66 Å", "energy_meV_per_magnetic_atom": 7.9}]}, "ground_state": {"method": "r²SCAN", "program": "dft", "energy_above_hull_meV_per_atom": 68}, "notes_on_the_results": {"notes": ["By their coarse meshes of k-points, the list's energies can be several meV off.", "The magnetic order is undecided, since the lowest states are too close to rank with confidence. One of them has opposed spins and no net moment, and the values are for another.", "This is the lowest state found from 18 collinear starts. The list's distances and energies, per magnetic atom, are from rougher runs with fewer k-points, on the structure relaxed from parallel spins. With the full k-points, and relaxed only where that promised a gain, the best other state lies 0.8 meV per magnetic atom higher. Most of the moment lies outside the spheres of the atoms that count as magnetic, so these energies aren't couplings between those atoms' spins. The list leaves out further states, from +15.3 up. The atoms that count as magnetic here are 2/3 of the Y."]}}